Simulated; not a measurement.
{"formula": "MnS2", "space_group": "P6_3mc", "property": "magnetic ground state among collinear orders", "method": {"name": "r²SCAN+rVV10", "program": "dft", "known_error": "On insulators without a U in our tests, it told rightly whether a magnet has a net moment or is an antiferromagnet in 124 of 135, missed measured ordered moments by 0.4 μB on average, and gave an order to 9 of 22 that really have none. Its competing phases and elements may have used any of our builds. Put on one zero, their energies agreed within 0.13 meV per atom in nine of ten, but about one magnetic run in fifty ended in another state."}, "notes": ["The moments are spins alone, and a site's is that within a sphere whose radius is about 0.4 of its atom's shortest bond.", "A label such as S1 counts that element's sites, in the structure's order.", "Without a U, the gap in r²SCAN+rVV10 of a compound with moments on an open d shell can be several times too narrow."], "caution": "Some of these results are doubtful; see the notes after them.", "values": {"magnetic_order": "antiferromagnetic", "kind_of_order_is_decided_in_this_method": false, "net_moment_μB_per_formula_unit": 0.0, "site_moments_μB": {"Mn": [2.93, -2.93], "S1": [0.12, -0.12, 0.02, -0.02], "S2": [0.12, -0.12, 0.02, -0.02]}, "list_of_orders": [{"order": "parallel spins", "energy_meV_per_magnetic_atom": 0}, {"order": "spins opposed in none of the Mn–Mn pairs at 3.36 Å and half at 5.98 Å", "energy_meV_per_magnetic_atom": 1.0}, {"order": "spins opposed in none of the Mn–Mn pairs at 3.36 Å and all at 5.98 Å", "energy_meV_per_magnetic_atom": 2.1}, {"order": "the ground state's order (spins opposed in 1/3 of the Mn–Mn pairs at 3.36 Å and 1/6 at 5.98 Å)", "energy_meV_per_magnetic_atom": 4.0}]}, "structure": {"cell": {"a": 3.333, "c": 11.402}, "sites": [["Mn", "2b", "1/3", "2/3", 0], ["S", "2a", 0, 0, 0.116], ["S", "2b", "1/3", "2/3", 0.3843]], "relaxed_in": "r²SCAN+rVV10", "starting_structure": "a calculated one from the Open Quantum Materials Database"}, "ground_state": {"method": "r²SCAN+rVV10", "program": "dft", "energy_above_hull_meV_per_atom": 0}, "notes_on_the_results": {"notes": ["The lowest orders lie so close that the rougher and the final runs rank them differently, so the kind of order isn't decided.", "By their coarse meshes of k-points, the list's energies can be several meV off.", "Spins are opposed in 1/3 of the Mn–Mn pairs at 3.33 Å.", "This is the lowest state found from nine collinear starts. The list's distances and energies, per Mn, are from rougher runs with fewer k-points, on the structure relaxed from parallel spins. With the two compared states relaxed and with the full k-points, this state lies 1.7 meV per Mn below parallel spins. The list leaves out further states, from +25 up.", "By our own fit to the orders' energies, the couplings compete. So a non-collinear order, which this search leaves out, is likely to be lower on the undistorted crystal, although this order's distortion can make up for that.", "In its magnetic order, a distortion strains the crystal by up to 0.4% and shifts atoms by up to 0.03 Å, which is averaged out in the structure that is given."]}}